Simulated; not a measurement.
{"formula": "Cr2Pd4Pt3", "space_group": "C2/m", "property": "relaxed structure and formation energy", "method": {"name": "r²SCAN", "program": "dft", "known_error": "On magnetic metals in our tests, it missed measured formation enthalpies by 0.08 eV per atom and volumes by 2% on average. Its competing phases and elements may have used any of our builds. Put on one zero, their energies agreed within 0.13 meV per atom in nine of ten, but about one magnetic run in fifty ended in another state."}, "notes": ["A learned potential took the relaxation's first steps, and DFT finished it. No distortion of lower symmetry was looked for, except any that an order of spins or orbitals brings, so the crystal may be unstable against one.", "In our tests the cohesive energies of 22 transition metals missed by 0.4 eV per atom on average, and a compound carries its elements' errors in proportion.", "The states at the Fermi level are averaged over about 0.1 eV.", "A label such as Pd1 counts that element's sites, in the structure's order.", "The formation energy is relative to antiferromagnetic bcc Cr, fcc Pd (ferromagnetic in r²SCAN, unlike the real metal; the moments lower that metal by about 10 meV per Pd atom) and fcc Pt.", "Our list of phases has no other structure of this formula, so none was compared.", "r²SCAN puts the magnetic metals Cr, Fe and Co too low in energy beside many of their compounds, so one that has been made can seem unstable, most of all where that element is among its competing phases. In our tests, the formation energies of CoSb, Co₂P, Zr₂Co, HfCo₂, FeGe, FeSi and Cr₃Si lay about 0.1 to 0.2 eV per atom above measured ones, but those of Pt's alloys with Cr or Fe (CrPt₃, FePt, FePt₃ and Fe₃Pt) lay about as far below.", "r²SCAN can give a metal moments that are too large, or that the real one lacks, and can choose the wrong order."], "structure": {"cell": {"a": 8.753, "b": 3.903, "c": 8.236, "beta": 108.85}, "sites": [["Cr", "4i", 0.3339, 0, 0.7763], ["Pd", "4i", 0.0036, 0, 0.669], ["Pd", "4i", 0.3329, 0, 0.1082], ["Pt", "2a", 0, 0, 0], ["Pt", "4i", 0.3308, 0, 0.4445]], "relaxed_in": "r²SCAN", "before_relaxation": {"source": "a calculated one from the Alexandria database", "space_group": "C2/m", "cell": {"a": 8.766, "b": 3.951, "c": 8.263, "beta": 108.67}, "sites": [["Cr", "4i", 0.3337, 0, 0.7772], ["Pd", "4i", 0.0024, 0, 0.6684], ["Pd", "4i", 0.3344, 0, 0.1084], ["Pt", "2a", 0, 0, 0], ["Pt", "4i", 0.3313, 0, 0.4447]]}}, "values": {"formation_energy_eV_per_atom": -0.203, "energy_above_hull_meV_per_atom": 49, "cohesive_energy_eV_per_atom": 4.69, "band_gap_eV": 0.0, "states_at_fermi_level_per_eV_per_atom": 1.13, "unenhanced_sommerfeld_coefficient_mJ_per_K2_per_mol_of_atoms": 2.65, "density_g_per_cm3": 13.91, "volume_Å3_per_atom": 14.79, "magnetic_order": "antiferromagnetic", "kind_of_order_is_decided_in_this_method": true, "net_moment_μB_per_formula_unit": 0.0, "formation_energy_with_spin_orbit_eV_per_atom": -0.198, "band_gap_with_spin_orbit_eV": 0.0, "states_at_fermi_level_with_spin_orbit_per_eV_per_atom": 1.09, "dimensions_of_bonding": 3, "is_polar": false, "nearest_neighbours_Å": {"Cr–Pt": 2.72, "Pd–Pd": 2.72, "Cr–Pd": 2.74, "Pd–Pt": 2.74}, "neighbours": {"Cr": "5 Pt (1 at 2.72, 2 at 2.74 and 2 at 2.75 Å) and 7 Pd (2 at 2.74, 3 at 2.76 and 2 at 2.78 Å) [cuboctahedron]", "Pd1": "3 Cr (1 at 2.74 and 2 at 2.76 Å), 6 Pt (1 at 2.74, 3 at 2.77 and 2 at 2.78 Å) and 3 Pd (2 at 2.74 and 1 at 2.76 Å) [cuboctahedron]", "Pd2": "4 Pd (2 at 2.72 and 2 at 2.74 Å), 4 Cr (1 at 2.74, 1 at 2.76 and 2 at 2.78 Å) and 4 Pt (2 at 2.75, 1 at 2.76 and 1 at 2.78 Å) [cuboctahedron]", "Pt1": "8 Pd (2 at 2.74, 4 at 2.75 and 2 at 2.76 Å) and 4 Cr at 2.75 Å [cuboctahedron]", "Pt2": "3 Cr (1 at 2.72 and 2 at 2.74 Å), 3 Pt (2 at 2.73 and 1 at 2.80 Å) and 6 Pd (3 at 2.77 and 3 at 2.78 Å) [cuboctahedron]"}, "shortest_distances_of_other_pairs_Å": {"Cr–Cr": 3.89}, "lowest_mixture_of_other_formulas": [{"formula": "Cr2Pd3Pt3", "space_group": "P4/mmm", "share_of_atoms": 0.889, "formation_energy_eV_per_atom": -0.283, "structure_is_from": "our own calculations"}, {"formula": "Pd", "share_of_atoms": 0.111}], "energy_above_that_mixture_meV_per_atom": 49}, "notes_on_the_results": {"notes": ["The values with spin–orbit coupling rest on a further run, with no atom moved and the spins started along c. All the others leave it out. The coupling's change in the states at the Fermi level is only rough, above all near a band's edge, since its tetrahedra aren't corrected for the bands' curvature.", "The hull is built from a list of measured and predicted phases of these elements, in the same method. Most of those were relaxed by a learned potential and then loosely by DFT, which in a few left the potential's cell as it was. Where a further search of such a phase's structure and magnetic order ended lower and lowers the hull, that result counts."]}, "run_times": {"relaxation_and_ground_state": ["The learned potential PET-OMat, first guess at the structure, which DFT may not use (9 atoms): 9 s on 4 vCPUs (AMD EPYC).", "r²SCAN single point (9 atoms, 72 k-points, spin-polarised): 14 s on 4 vCPUs (AMD EPYC).", "r²SCAN single point, 16 runs (spin-polarised): from 9 s (9 atoms, 384 k-points, light settings) to 52 s (18 atoms, 200 k-points, light settings) on 16 vCPUs (AMD EPYC), summing to 6.2 min.", "r²SCAN relaxation, 2 runs (spin-polarised, 5 steps): 25 s (9 atoms, 288 k-points) and 26 s (18 atoms, 144 k-points) on 16 vCPUs (AMD EPYC).", "r²SCAN single point with band energies (18 atoms, 336 k-points, bands at 261 k-points, spin-polarised): 91 s on 16 vCPUs (AMD EPYC).", "r²SCAN single point with density of states (18 atoms, 72 k-points, 576-point k-mesh for the density of states, spin-polarised): 37 s on 16 vCPUs (AMD EPYC).", "r²SCAN+SOC single point with density of states (18 atoms, 72 k-points, 576-point k-mesh for the density of states): 2.5 min on 16 vCPUs (AMD EPYC).", "Together these used 3.1 vCPU-hours."]}}